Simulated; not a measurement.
{"title": "Ga (adatom) + In (top layer) → Ga (top layer) + In (adatom), on InP(110), with its path", "sort": "an adatom's exchange into the top layer", "process": "epitaxy on InP from the vapour, or its doping, pretreatment or contamination", "equation": "Ga (adatom) + In (top layer) → Ga (top layer) + In (adatom)", "surface": "InP(110): unreconstructed, and the face of cleavage rather than the usual one of growth. It is clean. Before the step it holds one adatom, in the lowest place that was found outside the top layer. The displaced atom ends wherever the lowest path that was found leaves it, which needn't be its own lowest place.", "series": [{"series": "an adatom's exchange into the top layer, as the dopant changes (its sublattice: cation sites; crystal: InP; face: (110); cover: none)", "what_changes": "the dopant", "here": "Ga"}, {"series": "an adatom's exchange into the top layer, as the crystal changes (dopant: Ga; its sublattice: cation sites; face: (110); cover: none)", "what_changes": "the crystal", "here": "InP"}], "method": {"slab": "The slab has 5 atomic layers, and was built at the bulk's r²SCAN+rVV10 lattice constants. Its lowest layer is held, as is the underside's ending of H. The top's reconstruction and cover were chosen, and weren't tested against others. For this record DFT relaxed all but the 24 held atoms of the slab's 73 (GaIn₃₀P₃₀H₁₂), in a periodic cell of 12.49 by 11.77 Å at 90° (1.47 nm²) that is 25 Å high.", "dft": "Plane-wave PAW DFT in our DFT code, with a cutoff of 510 eV (around which the plane waves fade out), a 2×2 mesh of k-points shifted from Γ by 0.5 and 0.5 of a step, Gaussian smearing of 0.02 eV and a dipole correction. Structures were converged on r²SCAN+rVV10's own forces, to 0.03 eV/Å unless a doubt says otherwise, by our optimiser, in which a learned potential only chooses the next point. Each energy is then a single point with a search for lower electronic states, magnetic ones included. The values in HSE06-D3(BJ), rev-vdW-DF2 and RPBE are such single points on r²SCAN+rVV10's structures, and not those methods' own minima or saddles. RPBE has no dispersion term, so can put a state that dispersion binds, as it does a large adsorbed molecule, far too high.", "search": "Paths were searched with the potential PET-MAD (PET-MAD-S 1.6, learned from r²SCAN without spin), with D3(BJ) added. It relaxed 32 chains of images to 4 given ends, and found 30 paths, repeats included. 4 of the lowest paths were then tried in DFT. The record gives one that runs downhill from the gas if there is one, and otherwise the lowest, preferring those without side reactions. Each saddle has a negative curvature in DFT, and was followed down on both sides. A lower path, or another reaction altogether, may exist.", "zero_point_terms": "They are harmonic, from the vibrations of 7 atoms at and around the reacting bonds, with all the others held. Each is for r²SCAN+rVV10's own states, and needn't suit a method whose value is between others.", "warnings": "The optimiser's points go through the program's interface for dynamics, which can warn of a trajectory's energy whenever the search jumps to an unrelated structure. A real change of electronic state at a given structure shows against its single point, and is then listed as a doubt."}, "known_errors": ["This sort of step hasn't been checked against measurements. Where 17 of our saddles' energies from the gas were set against experiments, mostly for small molecules on silicon and metals, r²SCAN+rVV10 was off by 0.38 eV on average (70% of their mean size), and too low in 16. On the same structures the error was 0.30 eV (55%) in rev-vdW-DF2, 0.28 eV (51%) in RPBE.", "In 94 random steps of this kind, a second search with two to four times the tries found a path more than 0.1 eV lower, or one with no barrier, in 6, where barriers averaged 1.0 eV. Six slower ones hadn't ended, and neither search can find a mechanism that wasn't among its routes.", "On our structures, mostly of non-metals, VASP's single points repeated 133 of r²SCAN+rVV10's barriers to 0.008 eV on average (1% of their mean size), and 159 reaction energies to 0.012 eV (1%). A finer k-mesh moved such values by under 0.01 eV on average (under 1%), and by 0.17 eV at most.", "Energies are electronic ones, extrapolated to no smearing, with no zero-point, thermal or entropy terms and no spin–orbit coupling. They hold for this slab and coverage, and the slab's size wasn't varied for this case."], "reacting_bonds": {"site_and_mechanism": "the Ga adatom takes a top In atom's place, and pushes it out onto the surface"}, "outcome": "4 saddles were found on the path.", "values": [{"quantity": "barrier", "definition": "The energy of saddle 3 less that of the surface before the step. It's the path's largest rise from a minimum to a later saddle.", "eV": {"r²SCAN+rVV10": 1.02, "HSE06-D3(BJ)": 1.12, "rev-vdW-DF2": 1.02, "RPBE": 1.05}, "agreement": "The slab's 3 methods with dispersion span 0.10 eV, or 10% of r²SCAN+rVV10's value.", "zero_point_term_to_add_eV": {"r²SCAN+rVV10": 0.0}}, {"quantity": "reverse barrier", "definition": "The energy of saddle 3 less that of the path's end. It's the largest such rise on the way back from the path's end.", "eV": {"r²SCAN+rVV10": 1.5, "HSE06-D3(BJ)": 1.55, "rev-vdW-DF2": 1.45, "RPBE": 1.52}, "agreement": "The slab's 3 methods with dispersion span 0.10 eV, or 7% of r²SCAN+rVV10's value.", "zero_point_term_to_add_eV": {"r²SCAN+rVV10": -0.01}}, {"quantity": "reaction energy", "definition": "The energy of the path's end less that of the surface before the step. It's negative where the step releases energy. The product is the minimum in which this path ends, and may not be the lowest.", "eV": {"r²SCAN+rVV10": -0.47, "HSE06-D3(BJ)": -0.43, "rev-vdW-DF2": -0.43, "RPBE": -0.47}, "agreement": "The slab's 3 methods with dispersion agree on the sign, and span 0.04 eV, or 9% of r²SCAN+rVV10's value. RPBE, without dispersion, has the same sign as r²SCAN+rVV10.", "zero_point_term_to_add_eV": {"r²SCAN+rVV10": 0.01}}, {"quantity": "reaction energy to the lowest product found", "definition": "The same equation's energy, to the lowest product of a separate search over sites and conformers, which a learned potential proposed and DFT relaxed. No path to that product was calculated. This case's series take this value. In it In7 is bonded to P4, P6 and In1; Ga73 is bonded to P19, P6 and P4.", "eV": {"r²SCAN+rVV10": -0.64, "HSE06-D3(BJ)": -0.58, "rev-vdW-DF2": -0.57, "RPBE": -0.64}, "agreement": "The slab's 3 methods with dispersion agree on the sign, and span 0.07 eV, or 11% of r²SCAN+rVV10's value. RPBE, without dispersion, has the same sign as r²SCAN+rVV10."}], "rate_constants": {"about": "log₁₀ of rates in s⁻¹ over one saddle at one site, by harmonic transition-state theory. Each takes its method's energies, and r²SCAN+rVV10's quantum vibrations of the atoms that the zero-point terms cover, with those under 50 cm⁻¹ raised to that. The spread is that of the methods with dispersion. It isn't the whole error, since tunnelling, other paths, anharmonic motion and the other atoms' entropy are left out. None is given where a barrier is too low for the theory, or from a molecule that the method binds by under 3kT. They haven't been checked against measurements, and aren't rates of growth or etching.", "tables": [{"of": "From the surface before the step over saddle 3.", "rates": [{"celsius": 400, "log10_per_second": {"r²SCAN+rVV10": 4.6, "HSE06-D3(BJ)": 3.9, "rev-vdW-DF2": 4.6, "RPBE": 4.4}, "spread_in_decades": 0.7}, {"celsius": 550, "log10_per_second": {"r²SCAN+rVV10": 6.0, "HSE06-D3(BJ)": 5.4, "rev-vdW-DF2": 6.0, "RPBE": 5.8}, "spread_in_decades": 0.6}, {"celsius": 700, "log10_per_second": {"r²SCAN+rVV10": 7.0, "HSE06-D3(BJ)": 6.5, "rev-vdW-DF2": 7.0, "RPBE": 6.8}, "spread_in_decades": 0.5}]}, {"of": "Backwards from the path's end over saddle 3.", "rates": [{"celsius": 400, "log10_per_second": {"r²SCAN+rVV10": 1.3, "HSE06-D3(BJ)": 0.9, "rev-vdW-DF2": 1.7, "RPBE": 1.1}, "spread_in_decades": 0.8}, {"celsius": 550, "log10_per_second": {"r²SCAN+rVV10": 3.3, "HSE06-D3(BJ)": 3.0, "rev-vdW-DF2": 3.6, "RPBE": 3.2}, "spread_in_decades": 0.6}, {"celsius": 700, "log10_per_second": {"r²SCAN+rVV10": 4.8, "HSE06-D3(BJ)": 4.5, "rev-vdW-DF2": 5.0, "RPBE": 4.6}, "spread_in_decades": 0.5}]}]}, "notes": ["HSE06-D3(BJ)'s values are less sure, since the program warned of the surface before the step and the path's end (dispersion reference change)."], "states": {"about": "All of these are r²SCAN+rVV10's, unless a key names another method. An atom's number is its place in the cell, and a bonded neighbour is any atom within about 1.3 times the sum of the covalent radii, which at a saddle can be a mere contact. Energies count from the surface before the step, with any arriving gas far away. An imaginary wavenumber is from DFT's curvature along a direction that the optimiser's model gave, so its size is a lower limit. Atoms' moments are Hirshfeld's. A slab's gap and edges are those of the whole thin slab at its k-points, surface states and underside included, so they aren't the material's own. Those points omit Γ, so they can overstate even the slab's gap, and serve only to compare states. The dipole is the whole cell's, and is positive where its positive end is on top.", "in_order": [{"state": "the surface before the step", "is": "a minimum", "energy_eV": 0.0, "bonded_neighbours_Å": {"Ga73": "P10 2.80, P12 2.81, In7 2.92", "In7": "P4 2.57, P6 2.58, P19 2.58, Ga73 2.92"}, "bader_charges_e": {"Ga73": 0.36, "In7": 0.7}, "moments_muB": {"cell": 1.0, "Ga73": 0.32, "In7": 0.23}, "gap_eV": {"r²SCAN+rVV10": 0.67, "HSE06-D3(BJ)": 0.87}, "band_edges_from_the_vacuum_eV": {"r²SCAN+rVV10": {"highest_filled": -4.41, "lowest_empty": -3.74}, "HSE06-D3(BJ)": {"highest_filled": -4.43, "lowest_empty": -3.56}}, "dipole_e_Å": 0.12}, {"state": "the path's start", "is": "a minimum", "energy_eV": 0.0}, {"state": "saddle 1", "is": "a saddle", "energy_eV": 0.17, "imaginary_wavenumber_per_cm": 41, "bonded_neighbours_Å": {"Ga73": "P12 2.61, In7 2.96", "In7": "P19 2.56, P4 2.58, P6 2.58, Ga73 2.96"}, "bader_charges_e": {"Ga73": 0.32, "In7": 0.71}, "moments_muB": {"cell": 1.0, "Ga73": 0.4, "In7": 0.24}, "gap_eV": {"r²SCAN+rVV10": 0.79, "HSE06-D3(BJ)": 1.04}, "dipole_e_Å": 0.1, "other_bonds_since_the_reactants": "P10–Ga73 parted"}, {"state": "intermediate 1", "is": "a minimum", "energy_eV": 0.0, "other_bonds_since_the_reactants": "In9–Ga73 formed, and P10–Ga73 parted"}, {"state": "saddle 2", "is": "a saddle", "energy_eV": 0.97, "imaginary_wavenumber_per_cm": 41, "bonded_neighbours_Å": {"Ga73": "P19 2.54, P6 2.59, In7 2.54", "In7": "P4 2.48, P6 2.95, Ga73 2.54"}, "bader_charges_e": {"Ga73": 0.43, "In7": 0.55}, "moments_muB": {"cell": 1.0, "Ga73": 0.29, "P4": 0.11, "P6": 0.11}, "gap_eV": {"r²SCAN+rVV10": 0.55, "HSE06-D3(BJ)": 0.8}, "dipole_e_Å": 0.06, "other_bonds_since_the_reactants": "P6–Ga73 and P19–Ga73 formed, and In7–P19 and P10–Ga73 parted"}, {"state": "intermediate 2", "is": "a minimum", "energy_eV": 0.95, "other_bonds_since_the_reactants": "P6–Ga73 and P19–Ga73 formed, and P6–In7, In7–P19, P10–Ga73 and P12–Ga73 parted"}, {"state": "saddle 3", "is": "a saddle", "energy_eV": 1.02, "imaginary_wavenumber_per_cm": 63, "bonded_neighbours_Å": {"Ga73": "P6 2.34, P19 2.40, In7 2.65", "In7": "P4 2.54, Ga73 2.65, In8 3.52"}, "bader_charges_e": {"Ga73": 0.46, "In7": 0.51}, "moments_muB": {"cell": 1.0, "Ga73": 0.33, "In7": 0.14, "P6": 0.13}, "gap_eV": {"r²SCAN+rVV10": 0.7, "HSE06-D3(BJ)": 0.94}, "dipole_e_Å": 0.08, "other_bonds_since_the_reactants": "P6–Ga73 and P19–Ga73 formed, and P6–In7, In7–P19, P10–Ga73 and P12–Ga73 parted"}, {"state": "intermediate 3", "is": "a minimum", "energy_eV": -0.44, "bonded_neighbours_Å": {"Ga73": "P4 2.34, P6 2.34, P19 2.37, In7 3.15", "In7": "P10 2.90, Ga73 3.15, In8 3.17"}, "bader_charges_e": {"Ga73": 0.71, "In7": 0.39}, "moments_muB": {"cell": 1.0, "In7": 0.29, "In8": 0.23, "Ga73": 0.13}, "gap_eV": {"r²SCAN+rVV10": 0.72, "HSE06-D3(BJ)": 0.93}, "dipole_e_Å": 0.13, "other_bonds_since_the_reactants": "P4–Ga73, P6–Ga73, In7–In8, In7–P10 and P19–Ga73 formed, and P4–In7, P6–In7, In7–P19, P10–Ga73 and P12–Ga73 parted"}, {"state": "saddle 4", "is": "a saddle", "energy_eV": -0.32, "imaginary_wavenumber_per_cm": 29, "bonded_neighbours_Å": {"Ga73": "P19 2.37, P6 2.37, P4 2.40, In7 2.90", "In7": "Ga73 2.90, P10 2.93"}, "bader_charges_e": {"Ga73": 0.61, "In7": 0.41}, "moments_muB": {"cell": 1.0, "In7": 0.38, "Ga73": 0.24}, "gap_eV": {"r²SCAN+rVV10": 0.73, "HSE06-D3(BJ)": 0.96}, "dipole_e_Å": 0.15, "other_bonds_since_the_reactants": "P4–Ga73, P6–Ga73, In7–P10 and P19–Ga73 formed, and P4–In7, P6–In7, In7–P19, P10–Ga73 and P12–Ga73 parted"}, {"state": "the path's end", "is": "a minimum", "energy_eV": -0.47, "bonded_neighbours_Å": {"Ga73": "P19 2.39, P4 2.39, P6 2.39, In7 2.92", "In7": "Ga73 2.92, P10 3.03, P12 3.04"}, "bader_charges_e": {"Ga73": 0.61, "In7": 0.45}, "moments_muB": {"cell": 1.0, "In7": 0.36, "Ga73": 0.23}, "gap_eV": {"r²SCAN+rVV10": 0.71, "HSE06-D3(BJ)": 0.91}, "dipole_e_Å": 0.14, "other_bonds_since_the_reactants": "P4–Ga73, P6–Ga73, In7–P10, In7–P12 and P19–Ga73 formed, and P4–In7, P6–In7, In7–P19, P10–Ga73 and P12–Ga73 parted"}]}, "structures": {"about": "Positions in Å of the reacting groups and the atoms that hold them, with the vacuum along +z. The slab is periodic in its plane, so two bonded atoms may be printed a cell apart. The minima and saddles are r²SCAN+rVV10's.", "the path's start": "P4 2.04 4.22 16.02; P6 -2.04 4.21 16.02; In7 0.00 5.76 15.73; In8 4.14 5.38 15.36; P10 1.99 10.00 15.91; P12 -1.98 10.00 15.90; P19 0.00 7.22 13.60; Ga73 -0.01 8.38 17.04", "saddle 1": "P4 1.99 4.26 16.03; P6 -2.08 4.20 16.01; In7 -0.06 5.78 15.70; In8 4.11 5.39 15.37; P10 2.11 9.97 15.97; P12 -2.01 10.01 15.82; P19 0.02 7.24 13.59; Ga73 -1.31 7.95 17.26", "saddle 2": "P4 2.49 3.81 16.08; P6 -1.91 4.41 15.90; In7 0.75 5.55 16.43; In8 4.33 5.33 15.33; P10 2.11 10.01 15.99; P12 -2.06 9.92 15.84; P19 -0.06 7.21 13.76; Ga73 -1.32 6.93 15.94", "saddle 3": "P4 2.46 3.90 16.11; P6 -1.98 4.29 15.91; In7 1.23 6.03 16.77; In8 4.36 5.30 15.33; P10 2.08 10.02 15.98; P12 -2.09 9.99 15.92; P19 -0.05 7.23 13.67; Ga73 -1.14 6.46 15.66", "saddle 4": "P4 1.93 4.34 15.92; P6 -1.90 4.34 15.94; In7 1.15 7.61 17.31; In8 4.14 5.40 15.35; P10 2.03 10.00 15.85; P12 -2.08 9.98 15.97; P19 -0.01 7.18 13.64; Ga73 -0.01 5.69 15.48", "the path's end": "P4 1.91 4.34 15.94; P6 -1.91 4.34 15.94; In7 0.01 8.12 17.19; In8 4.12 5.39 15.35; P10 2.01 10.00 15.90; P12 -2.01 10.00 15.90; P19 0.00 7.18 13.65; Ga73 0.00 5.72 15.54"}, "run_times": ["relaxations with the learned potential PET-MAD and D3(BJ), 6 runs (73 atoms): 26 to 61 s each on 8 vCPUs (AMD EPYC, Intel Xeon).", "r²SCAN+rVV10 relaxation in our DFT code, with the learned potential PET-MAD choosing the steps, 8 runs (73 atoms): 194 to 568 s each on 16 vCPUs (AMD EPYC).", "r²SCAN+rVV10 single point in our DFT code, with a search for lower electronic states, 29 runs (73 atoms): 99 to 1,245 s each on 16 vCPUs (AMD EPYC, Intel Xeon).", "search for the step's paths with the learned potential PET-MAD and D3(BJ), 2 runs (73 atoms): 1,844 to 2,430 s each on 16 vCPUs (Intel Xeon).", "r²SCAN+rVV10 search for saddles and their ends in our DFT code, with the learned potential PET-MAD choosing the steps, 2 runs (73 atoms): 10,785 to 24,282 s each on 16 vCPUs (AMD EPYC).", "rev-vdW-DF2 single point in our DFT code, with a search for lower electronic states, 3 runs (73 atoms): 110 to 156 s each on 16 vCPUs (AMD EPYC).", "RPBE single point in our DFT code, with a search for lower electronic states, 3 runs (73 atoms): 112 to 232 s each on 16 vCPUs (AMD EPYC, Intel Xeon).", "HSE06-D3(BJ) single point in our DFT code, with a search for lower electronic states (73 atoms): 17 s on one H200.", "rev-vdW-DF2 single points on 6 structures in our DFT code, with a search for lower electronic states (73 atoms): 642 s on 16 vCPUs (AMD EPYC).", "RPBE single points on 6 structures in our DFT code, with a search for lower electronic states (73 atoms): 660 s on 16 vCPUs (AMD EPYC).", "HSE06-D3(BJ) single points on 6 structures in our DFT code, with a search for lower electronic states (73 atoms): 93 s on one H200.", "r²SCAN+rVV10 force constants by finite differences in our DFT code, 14 runs (73 atoms): 813 to 3,312 s each on 16 vCPUs (AMD EPYC, Intel Xeon).", "rev-vdW-DF2 single points on 7 structures in our DFT code, with a search for lower electronic states (73 atoms): 2,270 s on 16 vCPUs (Intel Xeon).", "RPBE single points on 7 structures in our DFT code, with a search for lower electronic states (73 atoms): 716 s on 16 vCPUs (AMD EPYC).", "HSE06-D3(BJ) single points on 7 structures in our DFT code, with a search for lower electronic states (73 atoms): 173 s on one H100.", "HSE06-D3(BJ) single point in our DFT code, with a search for lower electronic states, 2 runs (73 atoms): 20 to 31 s each on one H100."]}